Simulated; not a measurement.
{"formula": "Cs4Zr3Se14", "space_group": "C2/c", "property": "orbital make-up of the electronic states", "method": {"name": "r²SCAN+rVV10, with Löwdin's projections of the states", "program": "our DFT code", "known_error": "In our tests on 61 crystals, our DFT code and VASP agreed within 0.05 eV on a centre and 1 point on a share nine times in ten, but another choice of orbitals often changes a share by 10 to 60% of itself, and typically moves a centre by 0.1 eV, or by 0.3 for an early metal's d and 0.7 for a metal's p."}, "notes": ["Our DFT code projects the states on free atoms' orbitals, made orthogonal by Löwdin's method, and our own script averages over energy, so counts and shares are approximate.", "A shell's centre is the mean energy of the middle 80% of its filled states, over all its element's atoms, and its marks are the means around their 10% and 90% points. Its count includes its share of the bonds, so a formally empty shell has one too.", "Energies are from the valence-band top, and states are counted down to −17 eV. A shell may have gaps between its marks, so its centre is a mean and needn't be a level. Weight in a distant band can pull a mark far out, and the centre too.", "The shares of the highest filled and the lowest empty state are means over any states that are degenerate with them. Those within 0.3 eV can differ, since a flatter band nearby can outweigh that state.", "The rest of the states lies in shells that aren't named, such as most elements' outer s, or in no orbital, as between the atoms. Most metals' empty p shells aren't projected on, so their neighbours' counts and shares take in part of that weight.", "The empty d shell of Cs isn't projected on, so the other atoms' shares take in part of that weight.", "These states are calculated without spin–orbit coupling, which would split Cs 5p and Se 4p.", "The remaining notes are on the crystal's structure and ground state.", "The gap in r²SCAN+rVV10 is typically 20 to 30% too narrow, by our tests."], "values": {"filled_shells": {"Cs 5p": {"electrons_per_atom": 6.0, "centre_eV": -7.96, "lower_mark_eV": -8.1, "upper_mark_eV": -7.8}, "Zr 4d": {"electrons_per_atom": 2.8, "centre_eV": null, "lower_mark_eV": null, "upper_mark_eV": -0.8}, "Se 4p": {"electrons_per_atom": 4.5, "centre_eV": -2.24, "lower_mark_eV": -4.8, "upper_mark_eV": -0.4}}, "shares_within_0.3_eV_of_the_valence_band_top_percent": {"Se 4p": 92, "Zr 4d": 4, "the rest": 3}, "shares_within_0.3_eV_of_the_conduction_band_bottom_percent": {"Se 4p": 50, "Zr 4d": 39, "the rest": 11}, "shares_of_the_highest_filled_state_percent": {"Se 4p": 96, "Zr 4d": 1, "the rest": 3}, "shares_of_the_lowest_empty_state_percent": {"Zr 4d": 73, "Se 4p": 19, "the rest": 9}}, "structure": {"cell": {"a": 22.662, "b": 8.846, "c": 14.317, "beta": 110.75}, "sites": [["Cs", "8f", 0.0613, 0.2506, 0.1526], ["Cs", "8f", 0.2043, 0.3223, 0.61], ["Zr", "4e", 0, 0.744, 0.25], ["Zr", "8f", 0.1674, 0.2517, 0.9155], ["Se", "8f", 0.0414, 0.3353, 0.6007], ["Se", "8f", 0.0637, 0.9126, 0.4222], ["Se", "8f", 0.0807, 0.4821, 0.8704], ["Se", "8f", 0.1015, 0.1439, 0.7159], ["Se", "8f", 0.1464, 0.0537, 0.3951], ["Se", "8f", 0.1749, 0.483, 0.3352], ["Se", "8f", 0.2185, 0.2807, 0.1058]], "relaxed_in": "r²SCAN+rVV10", "starting_structure": "a measured one from the Crystallography Open Database"}, "ground_state": {"method": "r²SCAN+rVV10", "program": "our DFT code", "energy_above_hull_meV_per_atom": 0, "magnetic_order": "none"}, "notes_on_the_results": {"notes": ["Part of Zr 4d lies far down, among the s bands, which pull its lower mark down to −9.2 eV, and can pull its centre too, which comes out at −2.56 eV, so neither is given as a value.", "The highest energy at which Cs 5p holds most of the states is −7.81 eV, and the next band begins 2.95 eV above that."]}, "run_times": {"this_property": ["Our DFT code, r²SCAN+rVV10 single point with density of states (42 atoms, 3×3×3 k-mesh, 245-point k-mesh for the density of states): 5.3 min on 16 vCPUs (AMD EPYC)."]}}